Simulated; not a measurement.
{"material": "amorphous SiO₂/largely crystalline HfO₂ with an oxide layer of 75% Al and 25% Sn", "family": "dipole layers between amorphous silica and largely crystalline hafnia", "design": {"dopant": "Sn", "codopant": "Al", "share": 75}, "added_cations_1e14_per_cm2": {"Al": 5.44, "Sn": 1.81}, "method": "Learned potentials made this structure. NEP89 quenched the two films, and PET-MAD relaxed them, and then, with every mass set to 25 u, melted the middle of the stack at 5000 K, held it at 3200 K for 4.5 ps, cooled it to 1400 K in 9 ps and then to 100 K, and relaxed it. r²SCAN at 500 eV (PAW, Γ point, dipole correction) then relaxed it for up to 12 steps, towards 0.12 eV/Å. Atoms tagged 0 stayed where the potentials put them, and those tagged 2 moved as one body. The undoped stacks' and crystalline oxides' values were calculated beforehand in the DFT code, with the same PAW files. A threshold shift is the vacuum step of a blank, which is the same stack with a layer of HfO₂, less this stack's.", "check_against_measurements": "This method missed its check: for six elements, differences between mean shifts were 0.32 V off, where 0.25 was allowed and predicting no change gives 0.44. That supports a large change's direction, and not its size. The other quantities are unchecked. Measured with Al alone, in other stacks: +40 mV for each 10¹⁴/cm² (Suarez-Segovia et al., IEEE Electron Device Letters), and +0.12 V for 0.56 nm of its oxide (Zheng et al., IEEE Transactions on Electron Devices, 2022). No measured shift was compared for Sn.", "limits": "There is no silicon channel, gate metal or fixed charge, and the layer was put at the interface by hand. The potentials have no explicit long-range electrostatics. PET-MAD's energies favour large dipoles more than r²SCAN's do, so it probably exaggerates differences between layers. The slab's free faces can set its gap. The melt's height is fixed by an assumed volume for each oxide, which the added thickness mostly repeats.", "note": "This is one small glass. Its step scatters from glass to glass by 0.6 to 1.2 V, depending on the layer, so only the mean of many is a prediction. A state's shares are as the DFT code divides it among the atoms, and another division would give other shares.", "zero_of_the_shifts": "The blank only adds HfO₂ to HfO₂, which should shift nothing, yet its vacuum step lies 0.26 ± 0.05 V from that of the stack with no layer, for an unknown cause. So the zero of these shifts is unsure by about that much, and those from the blank were mostly more negative than the measured ones. This layer's mean shift is negative from the blank and positive from the stack with no layer, so the calculation doesn't show which way it moves a threshold.", "threshold_shift_of_all_cells_V": {"mean": -0.05, "standard_error": 0.076, "cells": 117, "mean_from_the_stack_with_no_layer": 0.253}, "r2SCAN": {"vacuum_step_hafnia_less_silica_eV": -1.707, "slab_gap_eV": 2.781, "highest_filled_state_shares": {"O": 0.94, "Si": 0.01, "Hf": 0.02, "Al": 0.04, "Sn": 0.0}, "lowest_empty_state_shares": {"O": 0.58, "Si": 0.05, "Hf": 0.04, "Al": 0.01, "Sn": 0.33}, "threshold_shift_V": 0.356, "largest_force_left_eV_per_angstrom": 0.086, "dopants": {"Al": {"effective_coordination_number": 3.78, "oxygen_bond_angstrom": 1.759, "share_of_its_oxygens_on_Si": 0.38, "share_of_its_oxygens_on_Hf": 0.62}, "Sn": {"effective_coordination_number": 4.56, "oxygen_bond_angstrom": 2.002, "share_of_its_oxygens_on_Si": 0.44, "share_of_its_oxygens_on_Hf": 0.56}}, "Si_O_Si_bridges": 41, "oxygens_on_one_Si": 14, "O_O_bonds": 0}, "structure_from_the_learned_potentials": {"cell_angstrom": [10.5, 10.5, 28.0], "elements": "O O O O Si O O Si O Si O Si O O O O O Si Si O O Si Si Si O Si O O O Si O O O Si Si O O O Si O Si O O Si O Si O O Si O O O O O Si O O O O O O Si O Si Si O O O Si O O Si O O Hf O O O O O Hf O Hf Hf O O O Hf Hf O Hf Hf O O Hf Hf O O O O O O O O O Hf O O Hf Hf O O O O O O O Hf O O O Hf Hf Hf O Hf Hf O O O Hf O O O Hf O O O Hf O Hf O Hf O O Al O Al O Al O O O O O O O O Al Sn Al Al O Sn O", "tags": "111010101100111010101010011111110101000001110000000000011001110011110001112212122212112122222111111122121221212212112121112111222212211221112122111111111111111111111", "positions_angstrom": [[3.486, 5.368, 11.44], [7.402, 7.024, 11.822], [9.965, 2.568, 11.797], [5.884, 2.443, 5.317], [0.72, 1.601, 11.326], [0.564, 1.267, 5.232], [7.708, 3.655, 11.497], [8.22, 1.629, 8.117], [8.902, 6.182, 9.294], [4.092, 5.394, 12.933], [4.979, 0.571, 7.082], [3.121, 4.092, 7.5], [7.529, 9.692, 11.837], [0.718, 9.0, 9.783], [1.615, 8.459, 12.445], [8.508, 2.124, 5.077], [9.626, 8.259, 11.546], [9.2, 8.319, 5.694], [1.478, 7.946, 8.824], [8.0, 7.351, 5.088], [5.585, 0.935, 9.64], [5.835, 0.018, 8.335], [8.063, 8.325, 11.12], [1.862, 1.843, 8.594], [3.276, 1.653, 5.448], [4.425, 7.791, 8.854], [8.416, 1.91, 9.676], [3.263, 4.945, 8.864], [9.894, 4.02, 9.696], [4.344, 5.238, 10.02], [5.079, 6.674, 9.815], [0.924, 6.421, 9.118], [7.012, 6.582, 7.365], [10.28, 5.59, 9.924], [3.934, 6.487, 5.987], [5.4, 9.03, 8.66], [9.583, 1.3, 7.314], [5.411, 6.386, 5.292], [4.66, 1.943, 6.267], [0.157, 7.94, 5.045], [6.974, 6.236, 5.764], [0.437, 0.128, 11.826], [3.198, 1.89, 9.528], [8.913, 3.106, 10.633], [1.915, 0.639, 7.502], [9.534, 1.0, 5.71], [1.792, 3.168, 7.632], [2.84, 7.321, 5.127], [8.152, 7.243, 8.325], [7.395, 0.229, 7.929], [2.162, 9.77, 5.242], [4.149, 7.168, 7.428], [7.429, 4.682, 5.446], [3.195, 5.057, 6.212], [1.643, 8.293, 5.624], [3.763, 0.016, 11.421], [2.974, 8.142, 9.412], [9.048, 9.944, 5.443], [7.467, 2.858, 7.359], [0.28, 5.537, 11.517], [5.411, 4.088, 10.129], [7.163, 9.918, 13.426], [4.41, 3.12, 7.356], [1.981, 0.748, 5.857], [4.289, 1.268, 10.546], [0.723, 1.628, 9.705], [7.755, 8.325, 9.507], [1.91, 2.472, 12.054], [7.337, 3.072, 5.751], [9.196, 7.953, 7.297], [1.437, 8.235, 7.221], [0.539, 9.042, 11.42], [6.993, 5.855, 18.399], [0.389, 0.79, 19.054], [2.088, 0.546, 22.527], [0.336, 6.945, 22.951], [5.632, 8.872, 17.065], [2.092, 9.793, 20.943], [7.372, 0.594, 18.717], [5.589, 9.8, 20.94], [9.087, 0.547, 22.525], [5.589, 7.273, 21.14], [0.342, 7.562, 17.643], [5.588, 0.55, 22.524], [0.211, 5.954, 19.011], [0.346, 3.435, 19.25], [5.588, 2.023, 21.134], [6.819, 6.406, 13.561], [7.34, 8.387, 21.423], [7.339, 4.505, 22.896], [5.588, 5.8, 22.528], [0.34, 3.132, 21.425], [3.84, 4.504, 22.9], [9.681, 0.869, 16.86], [7.39, 7.521, 17.303], [9.154, 10.204, 18.743], [5.118, 3.206, 17.313], [3.619, 3.322, 19.339], [1.968, 4.151, 17.056], [4.305, 6.604, 16.516], [0.339, 4.502, 22.897], [9.089, 7.268, 21.131], [9.476, 3.766, 17.058], [7.342, 6.947, 22.95], [7.372, 8.536, 19.186], [7.339, 3.137, 21.423], [2.089, 7.266, 21.137], [2.739, 7.681, 14.978], [3.837, 8.385, 21.427], [8.96, 4.808, 18.774], [7.339, 9.755, 22.898], [0.337, 9.752, 22.894], [7.412, 3.513, 19.329], [2.089, 2.016, 21.136], [4.176, 0.658, 18.673], [4.062, 5.78, 19.079], [3.836, 6.945, 22.955], [5.609, 4.404, 18.796], [9.09, 2.019, 21.136], [8.341, 5.332, 14.152], [2.276, 1.505, 17.427], [0.439, 2.279, 17.568], [3.838, 3.136, 21.425], [4.766, 8.196, 15.17], [1.733, 9.1, 17.372], [2.207, 10.269, 18.78], [2.088, 5.796, 22.529], [5.588, 4.551, 20.942], [3.838, 1.696, 22.951], [3.84, 9.754, 22.9], [2.505, 5.806, 15.766], [7.338, 1.697, 22.949], [9.086, 9.796, 20.94], [9.062, 6.323, 17.156], [5.789, 9.966, 18.829], [9.09, 4.545, 20.939], [0.338, 1.694, 22.955], [0.105, 8.664, 19.318], [2.053, 4.932, 18.92], [0.609, 6.435, 15.721], [9.088, 5.798, 22.523], [2.192, 6.669, 17.758], [0.34, 8.382, 21.422], [2.091, 4.544, 20.944], [8.377, 10.072, 14.445], [3.845, 7.234, 18.134], [2.812, 4.874, 13.825], [6.008, 3.472, 11.624], [6.676, 6.972, 15.559], [3.816, 2.244, 17.936], [4.841, 2.145, 11.848], [6.095, 0.606, 13.556], [3.674, 9.848, 14.169], [9.118, 8.89, 17.034], [6.294, 8.565, 13.794], [3.864, 8.625, 19.224], [5.565, 4.63, 12.94], [0.404, 3.888, 14.503], [4.487, 0.394, 12.972], [9.652, 5.06, 15.52], [9.651, 10.087, 15.599], [1.988, 9.027, 14.073], [0.642, 9.706, 14.885], [1.04, 4.147, 12.691], [4.679, 6.726, 13.626]]}, "structure_after_r2SCAN": {"cell_angstrom": [10.5, 10.5, 28.0], "elements": "O O O O Si O O Si O Si O Si O O O O O Si Si O O Si Si Si O Si O O O Si O O O Si Si O O O Si O Si O O Si O Si O O Si O O O O O Si O O O O O O Si O Si Si O O O Si O O Si O O Hf O O O O O Hf O Hf Hf O O O Hf Hf O Hf Hf O O Hf Hf O O O O O O O O O Hf O O Hf Hf O O O O O O O Hf O O O Hf Hf Hf O Hf Hf O O O Hf O O O Hf O O O Hf O Hf O Hf O O Al O Al O Al O O O O O O O O Al Sn Al Al O Sn O", "tags": "111010101100111010101010011111110101000001110000000000011001110011110001112212122212112122222111111122121221212212112121112111222212211221112122111111111111111111111", "positions_angstrom": [[3.334, 5.314, 11.367], [7.209, 7.07, 11.73], [9.897, 2.592, 11.768], [5.884, 2.443, 5.317], [0.639, 1.585, 11.297], [0.564, 1.267, 5.232], [7.61, 3.627, 11.496], [8.22, 1.629, 8.117], [8.862, 6.214, 9.338], [3.876, 5.351, 12.873], [4.979, 0.571, 7.082], [3.121, 4.092, 7.5], [7.282, 9.731, 11.717], [0.579, 8.942, 9.732], [1.452, 8.46, 12.364], [8.508, 2.124, 5.077], [9.436, 8.313, 11.536], [9.2, 8.319, 5.694], [1.418, 7.916, 8.81], [8.0, 7.351, 5.088], [5.573, 0.947, 9.636], [5.835, 0.018, 8.335], [7.892, 8.368, 11.056], [1.862, 1.843, 8.594], [3.276, 1.653, 5.448], [4.362, 7.808, 8.861], [8.386, 1.886, 9.683], [3.224, 4.97, 8.833], [9.798, 4.023, 9.671], [4.278, 5.249, 10.003], [4.992, 6.697, 9.844], [0.881, 6.382, 9.09], [7.012, 6.582, 7.365], [10.232, 5.58, 9.916], [3.934, 6.487, 5.987], [5.324, 9.058, 8.683], [9.583, 1.3, 7.314], [5.411, 6.386, 5.292], [4.66, 1.943, 6.267], [0.157, 7.94, 5.045], [6.974, 6.236, 5.764], [0.267, 0.123, 11.749], [3.188, 1.933, 9.509], [8.819, 3.116, 10.616], [1.915, 0.639, 7.502], [9.534, 1.0, 5.71], [1.792, 3.168, 7.632], [2.84, 7.321, 5.127], [8.152, 7.243, 8.325], [7.395, 0.229, 7.929], [2.162, 9.77, 5.242], [4.149, 7.168, 7.428], [7.429, 4.682, 5.446], [3.195, 5.057, 6.212], [1.643, 8.293, 5.624], [3.674, 0.014, 11.346], [2.9, 8.145, 9.41], [9.048, 9.944, 5.443], [7.467, 2.858, 7.359], [0.207, 5.525, 11.504], [5.362, 4.117, 10.117], [6.884, 9.92, 13.299], [4.41, 3.12, 7.356], [1.981, 0.748, 5.857], [4.254, 1.262, 10.506], [0.705, 1.652, 9.688], [7.684, 8.353, 9.437], [1.81, 2.414, 12.097], [7.337, 3.072, 5.751], [9.196, 7.953, 7.297], [1.437, 8.235, 7.221], [0.366, 9.037, 11.354], [6.597, 5.897, 18.219], [-0.006, 0.834, 18.874], [1.655, 0.578, 22.322], [-0.097, 6.977, 22.746], [5.304, 8.943, 16.868], [1.659, 9.825, 20.738], [6.997, 0.628, 18.523], [5.156, 9.832, 20.735], [8.654, 0.579, 22.32], [5.156, 7.305, 20.935], [-0.054, 7.579, 17.476], [5.155, 0.582, 22.319], [-0.2, 5.978, 18.823], [-0.082, 3.467, 19.056], [5.155, 2.055, 20.929], [6.533, 6.455, 13.43], [6.907, 8.419, 21.218], [6.906, 4.537, 22.692], [5.155, 5.832, 22.323], [-0.093, 3.164, 21.22], [3.407, 4.536, 22.695], [9.316, 0.887, 16.663], [7.026, 7.565, 17.143], [8.778, 10.238, 18.557], [4.67, 3.312, 17.065], [3.203, 3.339, 19.13], [1.59, 4.194, 16.885], [3.979, 6.623, 16.418], [-0.094, 4.534, 22.692], [8.656, 7.3, 20.926], [9.077, 3.784, 16.867], [6.909, 6.979, 22.745], [6.952, 8.573, 19.005], [6.906, 3.169, 21.218], [1.656, 7.298, 20.932], [2.439, 7.73, 14.88], [3.404, 8.417, 21.222], [8.545, 4.822, 18.582], [6.906, 9.787, 22.693], [-0.096, 9.784, 22.689], [6.975, 3.548, 19.116], [1.656, 2.048, 20.931], [3.805, 0.723, 18.422], [3.633, 5.814, 18.949], [3.404, 6.977, 22.75], [5.188, 4.463, 18.58], [8.657, 2.051, 20.931], [8.056, 5.384, 13.998], [1.873, 1.545, 17.215], [0.04, 2.311, 17.372], [3.405, 3.168, 21.22], [4.465, 8.22, 15.036], [1.308, 9.152, 17.222], [1.83, 10.333, 18.582], [1.655, 5.828, 22.324], [5.155, 4.583, 20.737], [3.405, 1.728, 22.746], [3.407, 9.786, 22.695], [2.176, 5.851, 15.636], [6.904, 1.729, 22.744], [8.653, 9.828, 20.735], [8.677, 6.338, 16.976], [5.404, 10.028, 18.628], [8.656, 4.577, 20.734], [-0.094, 1.726, 22.75], [-0.341, 8.68, 19.135], [1.64, 4.968, 18.742], [0.268, 6.478, 15.552], [8.655, 5.83, 22.318], [1.804, 6.717, 17.596], [-0.094, 8.414, 21.217], [1.658, 4.576, 20.739], [8.109, 9.988, 14.296], [3.444, 7.256, 17.998], [2.588, 4.829, 13.756], [5.904, 3.474, 11.614], [6.325, 7.009, 15.405], [3.405, 2.307, 17.695], [4.724, 2.159, 11.816], [5.867, 0.634, 13.527], [3.401, 9.918, 14.102], [8.764, 8.908, 16.848], [5.963, 8.591, 13.619], [3.464, 8.683, 19.021], [5.368, 4.627, 12.907], [0.123, 3.882, 14.437], [4.266, 0.441, 12.931], [9.338, 5.089, 15.364], [9.366, 10.088, 15.44], [1.731, 9.088, 13.979], [0.371, 9.79, 14.726], [0.864, 4.077, 12.664], [4.379, 6.722, 13.527]]}, "run_times": ["melt and quench of 2 cells with the learned potential PET-MAD, 64 runs (165 atoms): 2,051 to 6,573 s each on 4 vCPUs (AMD EPYC, Intel Xeon).", "r²SCAN relaxation, 127 runs (165 atoms): 98 to 1,062 s each on 16 vCPUs (AMD EPYC, Intel Xeon).", "HSE06 single point, 3 runs (165 atoms): 389 to 684 s each on 16 vCPUs (AMD EPYC)."]}